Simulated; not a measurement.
{"property": "capture of carriers at a defect's level", "host": "α-Al₂O₃", "formula": "Al2O3", "space_group": "R-3c", "defect": "Ca on a site of Al next to Si on a site of Al", "symbol": "Ca_Al–Si_Al", "level": "(-2/-3)", "series": ["Capture at the levels of Ca_Al–Si_Al in α-Al₂O₃", "Capture at the (-2/-3) level of Ca_Al in α-Al₂O₃, alone and with a neighbouring defect", "Capture at the (-2/-3) level of Si_Al in α-Al₂O₃, alone and with a neighbouring defect"], "method": "Every value is calculated by DFT, and not measured, in our plane-wave PAW DFT code. Each is under its method's name: the screened hybrid HSE06; DD-r²SCAN, which is r²SCAN with a share of 1/ε∞ = 0.322 of unscreened exact exchange; the middle-range hybrid HISS; or plain r²SCAN, whose gap is too narrow. The cell has 190 sites, on r²SCAN's lattice, with one mean-value k-point and smooth cutoffs centred on 510 eV (HSE06 and HISS) and 540 eV (DD-r²SCAN and r²SCAN). Each charge's start came from a search of many sites, shapes and spins in r²SCAN and HSE06, on an earlier build. HSE06 relaxed those starts. To find two states that a downhill path joins, one charge's structure is then given the other charge and relaxed. Each method relaxed both states at those spins, and followed each along the line through the minima, with closed shells kept unpolarised. Lower electronic states were searched for at both minima's structures, and not at the other points. The points take a looser SCF tolerance than the default, which moved a test's energy by under 0.2 meV. Where the carrier leaves its orbital on the defect, the difference of the two curves is extended as a straight line. Levels have Kumagai and Oba's correction (Phys. Rev. B 89, 195205), and count from that method's own band edges. The ions beyond the cell are added, as a second vibration that a point charge displaces, to the relaxation energies, Huang–Rhys factors, light, barriers and cross-sections. Cross-sections follow Alkauskas, Yan and Van de Walle (Phys. Rev. B 90, 075202), on each method's anharmonic curves. All take HSE06's electron–phonon coupling with the bands within 26 meV of the edge, uncorrected for the cell's charge, and a point charge's Sommerfeld factor at HSE06's harmonic mean mass. That analysis is by our own code. There is no spin–orbit coupling, dispersion term, vibrational entropy or narrowing of the gap by vibrations.", "lab_check": {"result": "This kind missed most of the marks that were set before it was compared with measurements. Only its levels passed. The figures are HSE06's, mostly for Si, Ge and GaN, and no gate oxide or silicon nitride was checked.", "levels": "Passed in HSE06 and DD-r²SCAN, and missed in the other two. 55 of 57 were found, and missed by 0.13 eV on average (10% of the gap), and by up to 0.67. DD-r²SCAN's missed by 0.13, HISS's by 0.18 and r²SCAN's by 0.28. Differences within a host missed by 0.14 eV, which is 90% of their mean size, though those over 0.2 eV had the right sign in 93% of pairs. The only three in oxides (Ga₂O₃ and ZnO) were all about 0.4 eV too shallow (34 to 71% of their depth). HSE06's gaps of GaN and AlN are 8% too narrow, and the other hybrids' 5 to 16% too wide. Oxides' gaps may be further off.", "relaxation_energies": "Missed. 20 were too large by 0.17 eV on average (53% of the measured mean), as an offset and not a factor, and the other hybrids' were larger still. In GaN about 0.07 eV of that comes from how the measured ones are defined. Changes within a host were good to 28%, and those over 0.1 eV had the right sign in 96% of pairs. Ten phonon energies were 37% too low, largely as they leave out the ions beyond the cell.", "light": "Missed. All 16 energies were too low, by 0.45 eV on average (17%; DD-r²SCAN's missed by 12% and HISS's by 11%) and by up to 1.3 in ZnO, though changes over 0.2 eV within a host all had the right sign. Ten widths in GaN were within 11% on average, but their order was unreliable.", "cross_sections": "Missed badly. 30 of 44 got a value. The 16 that release under three times their relaxation energy were off by a median factor of 10, and by up to 10⁵. The other 14 were off by a median factor of about 6,000, and by up to 10¹⁰ or more, nearly all too low, as were all 7 at attractive centres.", "barriers": "Missed. The cross-sections' own had a value for only 11, which missed by 0.02 eV on average, or as much as their size. Of the 16 classical barriers on the curves, 8 were under 0.1 eV, and the rest were 0.12 to 2.3 eV. So a high barrier or a small cross-section here doesn't show that the real capture is slow."}, "known_error": "A random sample, of 69 levels of 25 defects, was repeated in HSE06 in a cell about twice as large, at one k-point. In gaps over 2 eV the levels moved by 0.3% of the gap on average, the relaxation energies by 1.5% of their mean and the barriers by 5% of theirs. In narrower gaps those were 1.3%, 7% and 27%, the last mostly in a few cases. Cross-sections typically moved under twofold, but at worst by over 10⁵ (in Ge). By the later, fuller set of those repeats, about one in nine distances between the minima, and one in seven Huang–Rhys factors, moved by 10% or more. Searching 26 crossings in all coordinates changed their barriers by about 20% of their mean, and lowered 5 by over 0.1 eV. In a small cell, VASP's HSE06 repeated 172 sums of the two relaxation energies to 0.3% of their mean in the wider gaps, and to 0.5% in the narrower. In one more it ended in another electronic state, and was 55% higher. A barrier that rests on an extended curve is rough. Searching 61 defects again, with three times the random moves, found a lower state at 7 of their 183 stable charges (4%).", "definitions": "Q is the mass-weighted distance along the straight line from the higher charge's minimum (x = 0) to the lower's (x = 1). A charge's relaxation energy is its energy at the other's structure above its own minimum. Its phonon energy is from the cell's curvature along Q about that minimum, and its Huang–Rhys factor counts the phonons in its relaxation. A barrier on the curves is the least classical energy at which the two states meet, with the carrier at its band's edge. Tunnelling or a crossing off the line can make a real activation energy far lower, and a repulsive centre's field adds to it. Marcus's is (released − λ)²/4λ, for the mean relaxation energy λ, where the two are within twofold. A capture is inverted if it releases more than the final charge's relaxation energy. Light's energies are vertical ones, between the level and that band's edge. They're given where they lie in the gap and both charges keep the carrier on the defect, and don't show that it glows. A width is at half height, for a Gaussian. It takes one vibration along the line for all those in the cell, and so is narrower than they would give wherever soft and stiff ones both take part. A cross-section is for direct capture by many phonons alone, into one final structure, and is the coefficient over √(3kT/m), with the density-of-states mass. It leaves out capture through excited or hydrogen-like states, other vibrations, Auger capture and light, so a real one can be far larger. The carrier is taken to be in its band, though many oxides trap holes by themselves. A host's atom between the sites, with an empty site beside it, has sometimes just swung aside by about 1 Å, with its bonds whole. A small v is a vacancy.", "notes_with_values_in_HSE06_unless_they_name_another_method": ["Some of these results are doubtful; see the notes after them."], "band_gap_eV": {"HSE06": 8.11, "DD-r²SCAN": 10.15, "HISS": 9.45, "r²SCAN": 7.15}, "level_above_valence_band_eV": {"HSE06": 8.02, "DD-r²SCAN": 9.04, "HISS": 8.72, "r²SCAN": 7.17}, "distance_between_the_minima_u½Å": {"HSE06": 3.72, "DD-r²SCAN": 3.93, "HISS": 3.94, "r²SCAN": 3.6}, "longest_move_of_an_atom_Å": {"HSE06": 0.41, "DD-r²SCAN": 0.42, "HISS": 0.42, "r²SCAN": 0.39}, "part_of_each_relaxation_energy_from_ions_beyond_the_cell_eV": 0.39, "states": [{"charge": -2, "net_spin_μB": 0, "structure_in_HSE06": "One Ca lies on a 6-fold site of Al, with 6 O at 2.06 to 2.33 Å. One Si lies between the sites, with 3 O at 1.66 to 1.73 Å. A 6-fold site of Al is empty, 3.15 Å from the Ca and 1.34 Å from the Si. Those two atoms are 2.83 Å apart.", "relaxation_energy_eV": {"HSE06": 2.21, "DD-r²SCAN": 2.41, "HISS": 2.47, "r²SCAN": 2.14}, "phonon_energy_meV": {"HSE06": 43, "DD-r²SCAN": 43, "HISS": 43, "r²SCAN": 42}, "Huang_Rhys_factor": {"HSE06": 46.0, "DD-r²SCAN": 50.0, "HISS": 51.0, "r²SCAN": 45.0}}, {"charge": -3, "net_spin_μB": 1, "structure_in_HSE06": "One Ca lies on a 6-fold site of Al, with 6 O at 2.08 to 2.30 Å. One Si lies 0.95 Å from a 6-fold site of Al, with 3 O at 1.73 to 2.13 Å. Those two atoms are 2.75 Å apart.", "relaxation_is_a_rough_one_from_an_extended_curve_in": "HSE06, DD-r²SCAN, HISS and r²SCAN", "relaxation_energy_eV": {"HSE06": 2.71, "DD-r²SCAN": 3.04, "HISS": 3.03, "r²SCAN": 2.59}, "phonon_energy_meV": {"HSE06": 38, "DD-r²SCAN": 38, "HISS": 38, "r²SCAN": 39}, "Huang_Rhys_factor": {"HSE06": 64.0, "DD-r²SCAN": 73.0, "HISS": 73.0, "r²SCAN": 59.0}}], "electron_capture": {"reaction": "Ca_Al–Si_Al(-2) + e⁻ → Ca_Al–Si_Al(-3)", "centre": "repulsive", "energy_released_eV": {"HSE06": 0.09, "DD-r²SCAN": 1.11, "HISS": 0.73, "r²SCAN": -0.02}, "Marcus's_barrier_eV": {"HSE06": 0.57, "DD-r²SCAN": 0.24, "HISS": 0.37, "r²SCAN": 0.6}, "absorbed_light_that_frees_the_carrier_eV": {"HSE06": 2.31, "DD-r²SCAN": 3.52, "HISS": 3.19, "r²SCAN": 2.12}, "doubts_on_the_cross_section": "The coupling along the line is very weak, as it is where symmetry forbids it, so other vibrations, or a band just past the edge, may carry the capture.", "direct_multiphonon_cross_section_at_300_K_cm²": {"HSE06": "under 1e-24", "DD-r²SCAN": "under 1e-24", "HISS": "under 1e-24", "r²SCAN": "under 1e-24"}, "in_HSE06": {"coupling_eV_per_u½Å": 0.0028, "coupling_taken_at": "Ca_Al–Si_Al(-3)", "Sommerfeld_factor_at_300_K": 0.00023}}, "hole_capture": {"reaction": "Ca_Al–Si_Al(-3) + h⁺ → Ca_Al–Si_Al(-2)", "centre": "attractive", "energy_released_eV": {"HSE06": 8.02, "DD-r²SCAN": 9.04, "HISS": 8.72, "r²SCAN": 7.17}, "barrier_on_the_curves_eV": {"HSE06": "over 2.5", "DD-r²SCAN": "over 2.5", "HISS": "not found, as the level stops moving", "r²SCAN": "over 2.5"}, "Marcus's_barrier_eV": {"HSE06": "over 2.5", "DD-r²SCAN": "over 2.5", "HISS": "over 2.5", "r²SCAN": 2.44}, "emitted_light_eV": {"HSE06": 5.81, "DD-r²SCAN": 6.63, "HISS": 6.25, "r²SCAN": 5.03}, "its_width_at_0_K_eV": {"HSE06": 0.63, "DD-r²SCAN": 0.64, "HISS": 0.64, "r²SCAN": 0.63}, "doubts_on_the_cross_section": "In HSE06 the capture releases over three times its relaxation energy, where one vibration gives far too little, and other routes usually take over. An attractive centre often captures much faster through its hydrogen-like states.", "direct_multiphonon_cross_section_at_300_K_cm²": {"HSE06": "under 1e-24", "DD-r²SCAN": "under 1e-24", "r²SCAN": "under 1e-24"}, "in_HSE06": {"coupling_eV_per_u½Å": 0.14, "coupling_taken_at": "Ca_Al–Si_Al(-3)", "Sommerfeld_factor_at_300_K": 46.0}}, "agreement_between_methods": {"the_level_lies": {"in the gap's upper half": "HSE06, DD-r²SCAN and HISS", "outside the gap": "r²SCAN"}, "the_lower_barrier_on_the_curves_is": {"the electron's": "HSE06, DD-r²SCAN and r²SCAN"}, "the_electron's_capture_is": {"not inverted": "HSE06, DD-r²SCAN, HISS and r²SCAN"}, "the_hole's_capture_is": {"inverted": "HSE06, DD-r²SCAN, HISS and r²SCAN"}, "range_of_λ_among_the_hybrids_as_percent_of_its_mean": 11}, "atoms_in_HSE06": {"orbital_that_takes_the_carrier": "By Löwdin's projections at x = 0.5 and one k-point, which can make like atoms differ, it has 60% on Si1 (mostly p), 10% on O3 (mostly p) and 6% on O1 (mostly p), and 2% on the half of the atoms that is furthest from the defect.", "bonds_and_near_distances_that_change_most_Å_from_-2_to_-3": ["O3–Si1 1.731 → 2.131", "Al1–O14 2.072 → 2.342", "Al1–O13 2.108 → 2.335", "O3–Al2 2.100 → 1.881", "O12–Al1 2.030 → 2.234", "O1–Al3 2.022 → 1.832"], "columns": "atom | place at x = 0, in Å from the defect's middle | move to x = 1, in Å | moments at x = 0 and 1, in μB | Bader charges likewise", "nearest_atoms": ["Ca1 | -1.63 0.92 0.54 | 0.06 -0.06 -0.01 | 0.00 0.02 | 1.53 1.52", "Si1 | 0.83 -0.46 0.40 | -0.01 0.08 -0.39 | 0.00 0.49 | 1.79 1.04", "O1 | 0.37 1.03 -0.19 | 0.03 0.27 0.04 | 0.00 0.06 | -1.70 -1.73", "O2 | 2.47 -0.57 -0.05 | 0.12 0.06 -0.01 | 0.00 0.05 | -1.74 -1.75", "O3 | -0.07 -1.85 -0.09 | -0.23 -0.34 0.02 | 0.00 0.07 | -1.73 -1.71", "O4 | -2.68 2.56 -0.14 | 0.03 -0.03 0.01 | 0.00 0.00 | -1.68 -1.68", "O5 | -2.43 -0.86 -0.16 | -0.02 -0.03 0.00 | 0.00 0.00 | -1.68 -1.68", "O6 | -0.76 -0.46 -2.35 | -0.03 -0.02 -0.02 | 0.00 0.04 | -1.71 -1.72", "O7 | 1.56 -1.79 -2.37 | 0.02 -0.01 -0.02 | 0.00 0.03 | -1.71 -1.71", "O8 | 1.59 0.89 -2.43 | 0.00 0.02 0.02 | 0.00 0.02 | -1.71 -1.71", "O9 | -0.77 2.22 2.16 | 0.00 0.01 0.00 | 0.00 0.00 | -1.69 -1.69", "O10 | -3.17 0.99 2.19 | 0.03 -0.02 -0.01 | 0.00 0.00 | -1.69 -1.69", "O11 | -1.10 -0.52 2.29 | 0.04 -0.02 -0.02 | 0.00 0.01 | -1.70 -1.71", "Al1 | 0.72 -0.47 2.76 | 0.01 0.02 -0.27 | 0.00 0.05 | 2.54 2.52", "Al2 | -1.68 -1.90 1.26 | 0.02 -0.07 -0.04 | 0.00 0.01 | 2.58 2.59", "Al3 | 0.84 2.37 1.25 | 0.00 0.04 -0.02 | 0.00 0.01 | 2.58 2.58", "O12 | 0.06 0.79 4.21 | 0.00 0.01 0.00 | 0.00 0.00 | -1.72 -1.72", "O13 | 2.25 -0.47 4.21 | 0.02 0.00 0.03 | 0.00 0.00 | -1.72 -1.72", "O14 | 0.07 -1.75 4.25 | -0.02 -0.03 0.04 | 0.00 0.00 | -1.73 -1.72"]}, "curves_in_HSE06": {"columns": "x | Q in u½Å | the cell's energy in eV above its own minimum, of Ca_Al–Si_Al(-2) | of Ca_Al–Si_Al(-3). Brackets mark a point that the curve leaves out, as one charge's electrons are changing their state there or before it, and a dash one that wasn't obtained.", "points": ["-0.84 | -3.11 | 2.606 | (3.803)", "-0.63 | -2.33 | 1.411 | (2.627)", "-0.42 | -1.57 | 0.616 | (1.850)", "-0.23 | -0.86 | 0.178 | (1.423)", "0.00 | 0.00 | 0.000 | (1.249)", "0.25 | 0.93 | 0.172 | (1.238)", "0.50 | 1.86 | 0.606 | 0.630", "0.75 | 2.79 | 1.177 | 0.155", "1.00 | 3.72 | 1.816 | 0.000", "1.24 | 4.60 | 2.497 | 0.132", "1.50 | 5.59 | 3.430 | 0.604", "1.76 | 6.55 | 4.565 | 1.412", "2.02 | 7.53 | 5.994 | 2.607"]}, "host_crystal": {"primitive_cell_Å": ["-4.7596 0.0000 0.0000", "2.3798 -4.1219 0.0000", "-2.3798 1.3740 4.3321"], "supercell_matrix": [[-2, -3, -1], [0, 2, -1], [3, 0, -1]], "nearest_image_Å": 12.7, "means_over_directions_in_r²SCAN": {"optical_permittivity": 3.1, "static_permittivity": 10.1, "mean_longitudinal_optical_phonon_meV": 108}, "masses_of_one_band_and_valley_in_HSE06": {"electron": {"density_of_states": 0.38, "harmonic_mean": 0.38}, "hole": {"density_of_states": 2.1, "harmonic_mean": 0.9}}}, "notes_on_the_results": {"notes_with_values_in_HSE06_unless_they_name_another_method": ["In Ca_Al–Si_Al(-2), Si has left its site.", "Ca_Al–Si_Al(-3) is never the lowest charge (a negative U), by at least 0.07 eV: -2 and -4 are equal at 7.95 eV from the valence band's edge.", "In the search for starts this pair at -3 lay above its separated parts at every Fermi level, so there it isn't bound, and would last only while they can't move.", "In HISS the level stops moving along the line before it reaches the valence band. An excited state, which an extended curve may follow, or other motions could still take it there, so this doesn't show that holes are captured slowly.", "In r²SCAN the level lies outside the gap, so one of the two charges would give up its carrier to a band."]}, "run_times": ["HSE06 relaxation and search for lower electronic states in our DFT code, 3 runs (190 atoms): 19 to 35 s each on one H100.", "HSE06 in our DFT code: both charges' relaxations, the points of both curves, and the searches for lower electronic states (190 atoms): 161 s on one H100.", "HSE06 relaxation of the perfect supercell, and band edges in the primitive cell, in our DFT code (190 atoms): 22 s on one H200.", "HSE06 electron–phonon couplings with the band edges in our DFT code (190 atoms): 83 s on one H100.", "DD-r²SCAN in our DFT code: both charges' relaxations, the points of both curves, and the searches for lower electronic states (190 atoms): 311 s on one H100.", "DD-r²SCAN relaxation of the perfect supercell, and band edges in the primitive cell, in our DFT code (190 atoms): 14 s on one H200.", "HISS in our DFT code: both charges' relaxations, the points of both curves, and the searches for lower electronic states (190 atoms): 200 s on one H100.", "HISS relaxation of the perfect supercell, and band edges in the primitive cell, in our DFT code (190 atoms): 28 s on one H200.", "r²SCAN in our DFT code: both charges' relaxations, the points of both curves, and the searches for lower electronic states (190 atoms): 716 s on 32 vCPUs (AMD EPYC 9755).", "r²SCAN relaxation of the perfect supercell, and band edges in the primitive cell, in our DFT code (190 atoms): 12 s on 32 vCPUs (AMD EPYC)."]}